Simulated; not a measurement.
{"formula": "SrSbF5", "space_group": "Pbcm", "property": "vacancy", "of": {"defect": "F vacancy", "site": ["F", "4d", 0.0764, 0.2146, 0.25], "charge": 0}, "method": {"name": "r²SCAN supercell, relaxed in a fixed cell", "program": "dft", "known_error": "In 25 pure metals the vacancy's energy was 0.3 eV from the measured one on average and up to 1.1 eV off, and five vacancies other than O's in compounds with a gap were 0.2 to 1.1 eV too low; no alloy or metallic compound was checked, and of magnetic compounds only two oxides, whose O vacancies were 0.3 and 0.9 eV too high."}, "notes": ["It is in a supercell of 112 atoms that repeats every 12.5 Å.", "In the compound the chemical potential of F is at most its element's, and wherever it is lower, the vacancy costs less by as much.", "Only the neutral defect was calculated, though in a crystal with a gap a charged one may cost less.", "An element's sites are numbered in the order in which the structure lists them.", "The values leave out spin–orbit coupling.", "The remaining notes are on the crystal's structure and ground state.", "The gap of a halide in r²SCAN is typically 25 to 35% too narrow, by our tests."], "caution": "The crystal's structure or ground state is in some doubt; see the notes after the results.", "structure": {"cell": {"a": 4.403, "b": 8.801, "c": 11.179}, "sites": [["Sr", "4c", 0.013, 0.25, 0], ["Sb", "4d", 0.3922, 0.0541, 0.25], ["F", "4d", 0.0764, 0.2146, 0.25], ["F", "8e", 0.0897, 0.5117, 0.6129], ["F", "8e", 0.4743, 0.703, 0.1119]], "relaxed_in": "r²SCAN", "starting_structure": "a measured one from the Crystallography Open Database"}, "values": {"formation_energy_with_its_atom_put_in_its_element_eV": 5.13, "the_same_with_no_atom_moved_eV": 5.38, "element_as": "F₂ molecules", "change_of_net_moment_muB": 1.0}, "ground_state": {"method": "r²SCAN", "program": "dft", "energy_above_hull_meV_per_atom": 0, "magnetic_order": "none"}, "notes_on_the_results": {"notes": ["Of the sites that DFT relaxed, the cheapest is F1.", "Relaxing moves the nearest atom, Sb, by 0.19 Å inwards.", "The crystal's gap in r²SCAN is 5.32 eV, and the vacancy leaves 1.0 electrons in it, about 2.3 eV above the valence band, and 1.0 empty states in it, about 4.0 eV above the valence band.", "A learned potential (PET-OMat) gave DFT its first guesses, and found no other low minimum by pushing the atoms around this vacancy. DFT also started from the undistorted crystal, and that gave the form that counts. Also relaxed: F2 from the undistorted crystal, 0.17 eV higher (its largest move is F's 0.35 Å and its highest filled level lies about 2.9 eV above the valence band); F3 from the undistorted crystal, 0.17 eV higher (its largest move is F's 0.32 Å and its highest filled level lies about 2.9 eV above the valence band); F1 from its first guess, 0.95 eV higher (its largest move is Sb's 0.43 Å and its highest filled level lies about 3.9 eV above the valence band).", "The remaining notes are on the crystal's structure and ground state.", "Learned potentials relaxed some other structures of this formula and put them higher, and DFT didn't calculate them, so one may still be lower."]}, "run_times": {"this_property": ["The learned potential PET-OMat, relaxations of a supercell with a vacancy (111 atoms, 3 defect positions): 3.0 min on 16 vCPUs (Intel Xeon).", "r²SCAN relaxation in a fixed cell, 13 runs (9 k-points): from 76 s (111 atoms, 7 steps) to 4.9 min (111 atoms, 17 steps) on 16 vCPUs (AMD EPYC), summing to 38 min.", "r²SCAN single point, 17 runs (111 atoms, spin-polarised): from 67 s (9 k-points) to 2.5 min (16 k-points) on 16 vCPUs (AMD EPYC), summing to 31 min.", "r²SCAN single point, 2 runs (28 atoms): 21 s (36 k-points) and 32 s (64 k-points) on 4 vCPUs (AMD EPYC).", "Together these used 19 vCPU-hours.", "Its runs, timed or not, include those on the perfect crystal, but not any shared ones behind its element's energy."]}}